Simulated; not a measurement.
{"formula": "Ca3Rh2Zn3", "space_group": "Pnma", "property": "relaxed structure and formation energy", "method": {"name": "r²SCAN", "program": "dft", "known_error": "On alloys and other crystals with few anions or none in our tests, it missed measured formation enthalpies by 0.05 eV per atom and volumes by 1.5% on average. Its competing phases and elements may have used any of our builds. Put on one zero, their energies agreed within 0.13 meV per atom in nine of ten, but about one magnetic run in fifty ended in another state."}, "notes": ["A learned potential took the relaxation's first steps, and DFT finished it. No distortion of lower symmetry was looked for, except any that an order of spins or orbitals brings, so the crystal may be unstable against one.", "The hull is built from a list of measured and predicted phases of these elements, in the same method. Most of those were relaxed by a learned potential and then loosely by DFT, which in a few left the potential's cell as it was.", "In our tests the cohesive energies of 22 transition metals missed by 0.4 eV per atom on average, and a compound carries its elements' errors in proportion.", "The states at the Fermi level are averaged over about 0.1 eV.", "A label such as Ca1 counts that element's sites, in the structure's order.", "The formation energy is relative to fcc Ca, fcc Rh and hcp Zn.", "Our list of phases has no other structure of this formula, so none was compared."], "structure": {"cell": {"a": 7.832, "b": 15.14, "c": 5.73}, "sites": [["Ca", "4c", 0.1816, 0.25, 0.1248], ["Ca", "8d", 0.0398, 0.1054, 0.6158], ["Rh", "8d", 0.1194, 0.6055, 0.8872], ["Zn", "4c", 0.3382, 0.25, 0.5919], ["Zn", "8d", 0.1722, 0.0369, 0.1084]], "relaxed_in": "r²SCAN", "before_relaxation": {"source": "a calculated one from the Alexandria database", "space_group": "Pnma", "cell": {"a": 7.857, "b": 15.347, "c": 5.747}, "sites": [["Ca", "4c", 0.1777, 0.25, 0.1285], ["Ca", "8d", 0.0377, 0.1057, 0.6152], ["Rh", "8d", 0.1201, 0.6079, 0.886], ["Zn", "4c", 0.334, 0.25, 0.6032], ["Zn", "8d", 0.1722, 0.036, 0.1054]]}}, "values": {"formation_energy_eV_per_atom": -0.458, "energy_above_hull_meV_per_atom": 4, "cohesive_energy_eV_per_atom": 3.15, "band_gap_eV": 0.0, "states_at_fermi_level_per_eV_per_atom": 0.47, "unenhanced_sommerfeld_coefficient_mJ_per_K2_per_mol_of_atoms": 1.11, "density_g_per_cm3": 5.11, "volume_Å3_per_atom": 21.23, "magnetic_order": "none", "dimensions_of_bonding": 3, "is_polar": false, "nearest_neighbours_Å": {"Rh–Zn": 2.5, "Ca–Zn": 2.94, "Ca–Rh": 2.97}, "neighbours": {"Ca1": "5 Zn at 2.94 to 3.29 Å, 4 Rh (2 at 3.08 and 2 at 3.22 Å) and 6 Ca (2 at 3.73, 2 at 3.81 and 2 at 3.82 Å)", "Ca2": "3 Rh (1 at 2.97, 1 at 3.11 and 1 at 3.14 Å), 7 Zn at 3.12 to 3.32 Å and 4 Ca at 3.51 to 3.82 Å [1 more Rh at 3.61 Å]", "Rh": "4 Zn (1 at 2.50, 2 at 2.51 and 1 at 2.54 Å) and 5 Ca at 2.97 to 3.22 Å", "Zn1": "2 Rh at 2.50 Å (122° apart) and 7 Ca at 2.94 to 3.29 Å", "Zn2": "3 Rh (2 at 2.51 and 1 at 2.54 Å), 6 Ca at 3.12 to 3.32 Å and 3 Zn (1 at 3.17 and 2 at 3.31 Å)"}, "shortest_distances_of_other_pairs_Å": {"Rh–Rh": 3.92}, "lowest_mixture_of_other_formulas": [{"formula": "Ca3Rh2Zn2", "space_group": "Pbcm", "share_of_atoms": 0.438, "formation_energy_eV_per_atom": -0.463, "structure_is_from": "Alexandria"}, {"formula": "Ca2RhZn3", "space_group": "P6_3/mmc", "share_of_atoms": 0.375, "formation_energy_eV_per_atom": -0.438, "structure_is_by_analogy": true}, {"formula": "CaRhZn", "space_group": "Imma", "share_of_atoms": 0.188, "formation_energy_eV_per_atom": -0.511, "structure_is_from": "Alexandria"}], "energy_above_that_mixture_meV_per_atom": 4}, "notes_on_the_results": {"notes": ["The relaxed crystal is itself among the listed phases, one from Alexandria.", "No lower state came from starting with parallel or opposed spins."]}, "run_times": {"relaxation_and_ground_state": ["The learned potential PET-MAD, first guess at the structure, which DFT may not use (32 atoms): 15 s on 4 vCPUs (AMD EPYC).", "r²SCAN single point, 13 runs: from 7 s (32 atoms, 48 k-points, light settings) to 77 s (32 atoms, 48 k-points, spin-polarised, light settings) on 16 vCPUs, summing to 8.6 min.", "r²SCAN relaxation (32 atoms, 60 k-points, 5 steps): 41 s on 16 vCPUs (Intel Xeon).", "r²SCAN single point with band energies (32 atoms, 72 k-points, bands at 84 k-points): 39 s on 16 vCPUs (AMD EPYC).", "Together these used 2.7 vCPU-hours."]}}